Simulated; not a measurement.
{"formula": "Ba2La3Cu2CmO10", "space_group": "Amm2", "property": "magnetic ground state among collinear orders", "method": {"name": "r²SCAN+U (U = 3 eV on Cu)", "program": "dft", "known_error": "It can choose the wrong order, or give one to a crystal that really has none, and on three antiferromagnets of divalent Cu in our tests, r²SCAN with a U made the strongest coupling 1.3 to 1.9 times the measured one."}, "notes": ["The moments are spins alone, and a site's is that within a sphere whose radius is about 0.4 of its atom's shortest bond.", "A label such as Cu1 counts that element's sites, in the structure's order.", "The values with spin–orbit coupling rest on a further run, with no atom moved and the spins started along c. All the others leave it out.", "Nearly all the compounds of Cm from which the hull is built are copies of like elements' compounds, so a missing competing phase is likelier than usual.", "In our tests on ten oxides and oxychlorides of divalent Cu, the gap in r²SCAN with a U missed measured ones by 0.4 eV on average, and was from 1.0 too narrow to 0.4 too wide.", "With spin–orbit coupling a gap in r²SCAN+U is usually too narrow, so it needn't be nearer the real one than the gap without."], "caution": "Some of these results are doubtful; see the notes after them.", "structure": {"cell": {"a": 5.862, "b": 9.639, "c": 9.584}, "sites": [["Ba", "4d", 0, 0.2478, 0], ["La", "2b", 0.5, 0, 0.4202], ["La", "4e", 0.5, 0.1743, 0.7479], ["Cu", "2a", 0, 0, 0.2448], ["Cu", "2a", 0, 0, 0.7509], ["Cm", "2b", 0.5, 0, 0.0729], ["O", "4c", 0.2376, 0, 0.6095], ["O", "4c", 0.239, 0, 0.8924], ["O", "4e", 0.5, 0.2476, 0.9964], ["O", "8f", 0.2396, 0.1382, 0.2433]], "relaxed_in": "r²SCAN+U (U = 3 eV on Cu)", "starting_structure": "a guess, made by putting other elements into another crystal's structure, with its cell estimated from like compounds, by learned potentials and a fit to DFT's volumes"}, "values": {"magnetic_order": "ferrimagnetic", "kind_of_order_is_decided_in_this_method": false, "net_moment_μB_per_formula_unit": 5.0, "magnetisation_T": 0.22, "site_moments_μB": {"Cu1": -0.62, "Cu2": -0.61, "Cm": 6.33, "O1": -0.09, "O2": -0.09, "O4": -0.09}, "with_spin_orbit": {"sizes_of_spin_moments_μB": {"Cu": 0.62, "Cm": 6.15}, "net_spin_moment_μB_per_formula_unit": 4.84}, "without_it_on_the_same_k_points": {"sizes_of_spin_moments_μB": {"Cu": 0.62, "Cm": 6.33}, "net_spin_moment_μB_per_formula_unit": 5.0}, "list_of_orders": [{"order": "the ground state's order (spins opposed in all of the Cm–Cu1 pairs at 3.36 Å, all of the Cm–Cu2 pairs at 4.26 Å and none of the Cu1–Cu2 pairs at 4.82 Å)", "energy_meV_per_magnetic_atom": -7.2}, {"order": "spins opposed in all of the Cm–Cu1 pairs at 3.36 Å, all of the Cm–Cu2 pairs at 4.26 Å and all of the Cu1–Cu2 pairs at 4.82 Å", "energy_meV_per_magnetic_atom": -7.0}, {"order": "spins opposed in all of the Cm–Cu1 pairs at 3.36 Å, all of the Cm–Cu2 pairs at 4.26 Å and half of the Cu1–Cu2 pairs at 4.82 Å", "energy_meV_per_magnetic_atom": -6.9}, {"order": "parallel spins", "energy_meV_per_magnetic_atom": 0}]}, "ground_state": {"method": "r²SCAN+U", "program": "dft", "energy_above_hull_meV_per_atom": 2}, "notes_on_the_results": {"notes": ["By their coarse meshes of k-points, the list's energies can be several meV off.", "The magnetic order is undecided, since the lowest states are too close to rank with confidence. One of them has opposed spins and no net moment, and the values are for another. Spins are opposed in all of the Cm–Cu1 pairs at 3.36 Å and in all of the Cm–Cu2 pairs at 4.26 Å. The pairs that O bridges at over 140° are Cm–O–Cu at 4.26 Å (176°), all opposed.", "This is the lowest state found from 18 collinear starts. The list's distances and energies, per Cu or Cm atom, are from rougher runs with fewer k-points, on the structure relaxed from parallel spins. With the two compared states relaxed and with the full k-points, this state lies 7.5 meV per Cu or Cm atom below parallel spins. The list leaves out further states, from −6.7 up.", "The electrons with a U may settle in several states, and this is the lowest that a search found in this cell."]}}